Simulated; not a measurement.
{"formula": "PaTiCl6", "space_group": "C2/m", "property": "magnetic ground state among collinear orders", "method": {"name": "r²SCAN+U+rVV10 (U = 1.4 eV on Ti)", "program": "dft", "known_error": "On oxides and halides with a U in our tests, it told rightly whether a magnet has a net moment or is an antiferromagnet in 158 of 184, missed measured ordered moments by 0.3 μB on average, and gave an order to 10 of 11 that really have none."}, "notes": ["The moments are spins alone, and a site's is that within a sphere whose radius is about 0.4 of its atom's shortest bond.", "The values with spin–orbit coupling rest on a further run, with no atom moved and the spins started along c. All the others leave it out.", "Few compounds of Pa have been made, so a missing competing phase is likelier than usual.", "A partly filled 5f shell has several states in r²SCAN, and a calculation can end in one that is up to 0.1 eV per atom above the lowest, with another gap and another ranking of the magnetic orders.", "The moments on protactinium are the spins alone, without the orbital moment, which opposes the spin and is usually as large or larger. The real moments on protactinium, and their order, may be quite different, or they may vanish.", "r²SCAN puts the filled 5f levels of protactinium too high and the empty ones too low, so the real gap may be much wider than r²SCAN's, as it was by 1.5 to 2 eV in our tests of three dioxides.", "With spin–orbit coupling a gap in r²SCAN+U+rVV10 is usually too narrow, so it needn't be nearer the real one than the gap without."], "caution": "Some of these results are doubtful; see the notes after them.", "values": {"magnetic_order": "ferromagnetic", "kind_of_order_is_decided_in_this_method": false, "net_moment_μB_per_formula_unit": 3.0, "magnetisation_T": 0.16, "site_moments_μB": {"Pa": 1.0, "Ti": 1.49}, "with_spin_orbit": {"sizes_of_spin_moments_μB": {"Pa": 0.92, "Ti": 1.49}, "net_spin_moment_μB_per_formula_unit": 2.93}, "without_it_on_the_same_k_points": {"sizes_of_spin_moments_μB": {"Pa": 1.0, "Ti": 1.49}, "net_spin_moment_μB_per_formula_unit": 3.0}, "list_of_orders": [{"order": "spins opposed in none of the Pa–Ti pairs at 3.78 Å, none at 5.19 Å, all at 6.37 Å and all of the Pa–Pa pairs at 6.37 Å", "energy_meV_per_magnetic_atom": -0.1}, {"order": "spins opposed in none of the Pa–Ti pairs at 3.78 Å, none at 5.19 Å, half at 6.37 Å and half of the Pa–Pa pairs at 6.37 Å", "energy_meV_per_magnetic_atom": 0.0}, {"order": "parallel spins", "energy_meV_per_magnetic_atom": 0}, {"order": "spins opposed in none of the Pa–Ti pairs at 3.78 Å, all at 5.19 Å, half at 6.37 Å and half of the Pa–Pa pairs at 6.37 Å", "energy_meV_per_magnetic_atom": 3.0}, {"order": "Pa opposed to Ti (spins opposed in all of the Pa–Ti pairs at 3.78 Å, all at 5.19 Å, all at 6.37 Å and none of the Pa–Pa pairs at 6.37 Å)", "energy_meV_per_magnetic_atom": 18.8}]}, "structure": {"cell": {"a": 6.427, "b": 11.002, "c": 6.419, "beta": 107.82}, "sites": [["Pa", "2a", 0, 0, 0], ["Ti", "2d", 0, 0.5, 0.5], ["Cl", "4i", 0.2527, 0, 0.7426], ["Cl", "8j", 0.237, 0.3376, 0.741]], "relaxed_in": "r²SCAN+U+rVV10 (U = 1.4 eV on Ti)", "starting_structure": "a calculated one from the Alexandria database"}, "ground_state": {"method": "r²SCAN+U+rVV10", "program": "dft", "energy_above_hull_meV_per_atom": 33}, "notes_on_the_results": {"notes": ["By their coarse meshes of k-points, the list's energies can be several meV off.", "The magnetic order is undecided, since the lowest states are too close to rank with confidence. One of them has opposed spins and no net moment, and the values are for another. The pairs that Cl bridges at over 140° are Pa–Cl–Ti at 5.19 Å (179°).", "No state is clearly lower than this one, of those found from 17 collinear starts. The list's distances and energies, per Pa or Ti atom, are from rougher runs with fewer k-points, on the structure relaxed from parallel spins. With the full k-points, and relaxed only where that promised a gain, the best other state lies 0.1 meV per Pa or Ti atom lower. That is so slight that parallel spins are shown by convention. In the rougher runs, an opposed order at +1.5 meV per Pa or Ti atom has a gap in r²SCAN+U+rVV10 that is 0.05 eV wider than parallel spins'. The list leaves out further states, from +1.5 up.", "The electrons with a U may settle in several states, and this is the lowest that a search found in this cell. A run that starts from free atoms' orbitals, with high parallel spins, ends instead in another insulating state. That lies 4 meV per atom above the lowest state that a search of the orbitals finds, with both on a starting guess that a learned potential had relaxed and DFT hadn't."]}}